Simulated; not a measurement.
{"material": "amorphous B₀.₆Al₀.₄O₁.₅ on SiGe", "family": "amorphous insulators on silicon, germanium and other cubic channels", "design": {"channel": "SiGe", "host": "B", "guest": "Al", "share": 0.4, "nitrogen": 0}, "what": "one periodic stack of amorphous B₀.₆Al₀.₄O₁.₅ and SiGe(001), with two interfaces", "formula": "Al24B36Ge44O106Si44", "method": "A stack is periodic, with two abrupt interfaces on SiGe(001), and has no native oxide, interlayer, hydrogen or fixed charge. The insulator has just enough extra anions to take the electrons of the faces' cut bonds. The channel is an unstrained, ordered cell of eight atoms, and not a random alloy. The insulator was melted and quenched between the faces by the learned potential PET-MAD, with every mass set to 25 u, under restraints that keep the channel whole, its back bonds free of anions, the anions apart and the film unpolarised. Then r²SCAN relaxed it for up to about eight steps at one k-point, with the channel's inner planes held, and lined up the two sides by the potentials at their atoms. The insulator's edges are medians over 6 cells of the glass alone, which PET-MAD quenched and r²SCAN relaxed. They are from PBE0 with 1/ε∞ of exact exchange, in one snapshot of PET-MAD's zero-point and 300 K vibrations. The channel's edges are HSE06's at r²SCAN's lattice, with the valence edge raised as spin–orbit coupling raises r²SCAN's. The code is our DFT code, but for the channel's lattice and spin–orbit shift and the glass's ε∞, which are VASP's.", "check_against_measurements": {"summary": "This method failed its check, against internal photoemission from one group on 12 channels and photoemission from seven groups on silicon. Between channels, a change in the insulator's conduction edge over the channel's valence edge was 0.68 eV off (root mean square), where 0.5 was allowed and predicting no change gives 0.70. A change of insulator was 0.69 eV off for electrons, against 0.64, and 0.87 for holes, against 0.92. Without silica, both were about twice as far off as predicting no change. Against internal photoemission, the conduction edges of insulators other than silica lay 0.5 eV too low on silicon, on average, and 0.5 eV too high on germanium. Barriers for holes were 0.7 eV too high on average, and Al₂O₃'s and HfO₂'s on silicon 0.9 to 2.3 eV too high. Nine of the alloy channels weren't compared, SiGe among them. The channel's gap, which the barrier for electrons subtracts, is unchecked, as are the density, the permittivity and the bonds.", "properties": {}}, "caveats": ["The potential feels no long-range field, and it sets where the ions near the interface end up, and so the interface's dipole. Melting eight pairs again in r²SCAN moved their mean barriers by up to 0.7 eV, and the standard errors leave that out.", "A stack has a gap if r²SCAN gives it over 0.3 eV at its one k-point. The others are averaged in, and the mean is unsound if they are the majority.", "By our own rule, a cell is partly crystallised if its cations' strongest Bragg peak is over half a perfect crystal's. Glassy ones have 0.15 to 0.4 of it, and some lie between.", "The hybrid's gaps of these glasses can miss those of real films by about 2 eV either way. Silica's is 9.9 eV against a measured 8.9 (Afanas'ev and Stesmans, 2000)."], "this_stack": {"electron_barrier_ev": 3.062, "hole_barrier_ev": 4.877, "r2scan_gap_at_one_k_point_ev": 1.033}, "mean_of_all_stacks": {"electron_barrier_ev": 3.58, "hole_barrier_ev": 4.359, "percent_with_a_gap": 90.0}, "partly_crystallised": false, "strongest_bragg_peak_of_the_cations": 0.137, "mean_atom_of_the_channel_faces": {"bonds_to_insulator_anions": 2.062, "bonds_to_insulator_cations": 0.0, "bonds_along_the_face": 0.0, "share_with_under_four_bonds": 0.0}, "largest_force_left_ev_angstrom": 0.085, "quench_ps": 14.1, "structure_from_learned_potential": {"lattice_angstrom": [[11.106, 0.0, 0.0], [0.0, 11.106, 0.0], [0.0, 0.0, 33.111]], "sites_fractional": [["Si", 0.0014, 0.0035, 0.4167], ["Ge", 0.2102, 0.2093, 0.4207], ["Si", 0.0388, 0.524, 0.4251], ["Ge", 0.2428, 0.7446, 0.4124], ["Si", 0.5499, 0.0177, 0.4216], ["Ge", 0.7444, 0.2432, 0.418], ["Si", 0.4995, 0.506, 0.4211], ["Ge", 0.798, 0.7974, 0.421], ["Si", 0.1221, 0.3738, 0.3797], ["Ge", 0.3826, 0.1142, 0.3835], ["Si", 0.1165, 0.8783, 0.3744], ["Ge", 0.3824, 0.6203, 0.375], ["Si", 0.623, 0.383, 0.3794], ["Ge", 0.8813, 0.1286, 0.3755], ["Si", 0.6382, 0.8804, 0.3768], ["Ge", 0.8978, 0.634, 0.3817], ["Si", 0.0038, 0.2547, 0.3354], ["Ge", 0.2525, 0.002, 0.3364], ["Si", 0.0041, 0.7502, 0.3338], ["Ge", 0.247, 0.4971, 0.3358], ["Si", 0.5012, 0.2509, 0.3385], ["Ge", 0.7523, 0.0056, 0.3338], ["Si", 0.5084, 0.753, 0.3366], ["Ge", 0.7539, 0.5075, 0.3388], ["Si", 0.1223, 0.125, 0.2935], ["Ge", 0.3778, 0.375, 0.2935], ["Si", 0.1223, 0.625, 0.2935], ["Ge", 0.3778, 0.875, 0.2935], ["Si", 0.6223, 0.125, 0.2935], ["Ge", 0.8778, 0.375, 0.2935], ["Si", 0.6223, 0.625, 0.2935], ["Ge", 0.8778, 0.875, 0.2935], ["Si", 0.0027, 0.0, 0.2516], ["Ge", 0.2472, 0.25, 0.2516], ["Si", 0.0027, 0.5, 0.2516], ["Ge", 0.2472, 0.75, 0.2516], ["Si", 0.5027, 0.0, 0.2516], ["Ge", 0.7472, 0.25, 0.2516], ["Si", 0.5027, 0.5, 0.2516], ["Ge", 0.7472, 0.75, 0.2516], ["Si", 0.1223, 0.375, 0.2096], ["Ge", 0.3778, 0.125, 0.2096], ["Si", 0.1223, 0.875, 0.2096], ["Ge", 0.3778, 0.625, 0.2096], ["Si", 0.6223, 0.375, 0.2096], ["Ge", 0.8778, 0.125, 0.2096], ["Si", 0.6223, 0.875, 0.2096], ["Ge", 0.8778, 0.625, 0.2096], ["Si", 0.0027, 0.25, 0.1677], ["Ge", 0.2472, 0.0, 0.1677], ["Si", 0.0027, 0.75, 0.1677], ["Ge", 0.2472, 0.5, 0.1677], ["Si", 0.5027, 0.25, 0.1677], ["Ge", 0.7472, 0.0, 0.1677], ["Si", 0.5027, 0.75, 0.1677], ["Ge", 0.7472, 0.5, 0.1677], ["Si", 0.1223, 0.125, 0.1258], ["Ge", 0.3778, 0.375, 0.1258], ["Si", 0.1223, 0.625, 0.1258], ["Ge", 0.3778, 0.875, 0.1258], ["Si", 0.6223, 0.125, 0.1258], ["Ge", 0.8778, 0.375, 0.1258], ["Si", 0.6223, 0.625, 0.1258], ["Ge", 0.8778, 0.875, 0.1258], ["Si", 0.0051, 0.002, 0.0852], ["Ge", 0.2541, 0.2452, 0.0833], ["Si", 0.9992, 0.5045, 0.082], ["Ge", 0.2417, 0.7523, 0.084], ["Si", 0.4994, 0.0025, 0.0855], ["Ge", 0.7496, 0.2528, 0.0845], ["Si", 0.5013, 0.5011, 0.083], ["Ge", 0.7453, 0.7455, 0.0843], ["Si", 0.1283, 0.3746, 0.0446], ["Ge", 0.3894, 0.1234, 0.0393], ["Si", 0.1106, 0.8733, 0.0417], ["Ge", 0.3794, 0.6359, 0.0438], ["Si", 0.6219, 0.3712, 0.0421], ["Ge", 0.8919, 0.1356, 0.0448], ["Si", 0.6135, 0.872, 0.0468], ["Ge", 0.8707, 0.6313, 0.0383], ["Si", 0.0396, 0.2328, 0.0023], ["Ge", 0.2511, 0.9904, 0.0015], ["Si", 0.9501, 0.7972, 0.9992], ["Ge", 0.2441, 0.5128, 0.005], ["Si", 0.5529, 0.212, 0.0004], ["Ge", 0.7513, 0.0016, 0.0146], ["Si", 0.4828, 0.7738, 0.0007], ["Ge", 0.7459, 0.4897, 0.9975], ["O", 0.7977, 0.953, 0.6898], ["Al", 0.5965, 0.4927, 0.8022], ["B", 0.1127, 0.1604, 0.6746], ["O", 0.5378, 0.0472, 0.8197], ["O", 0.8685, 0.6747, 0.8382], ["O", 0.0048, 0.7484, 0.9566], ["Al", 0.7549, 0.0686, 0.7247], ["O", 0.9122, 0.4669, 0.6944], ["O", 0.7664, 0.8774, 0.554], ["O", 0.2728, 0.3335, 0.726], ["O", 0.6476, 0.6872, 0.8863], ["O", 0.5568, 0.1071, 0.6559], ["O", 0.5862, 0.3185, 0.6447], ["Al", 0.9087, 0.9035, 0.5712], ["Al", 0.0072, 0.7683, 0.8296], ["B", 0.5541, 0.7295, 0.6462], ["Al", 0.9078, 0.0121, 0.6543], ["B", 0.5363, 0.3186, 0.7457], ["O", 0.1795, 0.7809, 0.6491], ["B", 0.8004, 0.5344, 0.6891], ["Al", 0.342, 0.4009, 0.7658], ["O", 0.4719, 0.7076, 0.7634], ["O", 0.4117, 0.416, 0.4467], ["B", 0.6418, 0.9805, 0.8343], ["O", 0.6487, 0.7003, 0.5585], ["O", 0.1514, 0.6199, 0.445], ["Al", 0.1604, 0.8155, 0.5351], ["B", 0.9167, 0.5612, 0.6063], ["O", 0.4403, 0.5762, 0.8195], ["B", 0.5157, 0.2127, 0.6419], ["O", 0.8578, 0.3764, 0.9856], ["O", 0.6058, 0.8342, 0.6658], ["O", 0.2067, 0.8797, 0.7347], ["O", 0.6972, 0.3191, 0.8922], ["Al", 0.44, 0.094, 0.8599], ["O", 0.2486, 0.8788, 0.5725], ["B", 0.5015, 0.9176, 0.4991], ["O", 0.085, 0.6562, 0.7163], ["O", 0.3289, 0.2028, 0.9299], ["O", 0.3851, 0.9061, 0.6974], ["O", 0.1345, 0.2685, 0.8353], ["B", 0.6351, 0.3635, 0.6786], ["O", 0.1135, 0.6, 0.9911], ["B", 0.6835, 0.6165, 0.4635], ["O", 0.0283, 0.7941, 0.5644], ["Al", 0.5894, 0.612, 0.926], ["B", 0.9231, 0.3649, 0.5704], ["Al", 0.8259, 0.1111, 0.8213], ["O", 0.9149, 0.342, 0.7698], ["O", 0.2512, 0.2852, 0.4663], ["O", 0.4414, 0.9906, 0.8972], ["O", 0.1008, 0.7711, 0.8696], ["B", 0.2923, 0.8931, 0.4795], ["B", 0.2986, 0.1615, 0.6246], ["O", 0.5976, 0.0307, 0.7294], ["Al", 0.3295, 0.8144, 0.6533], ["B", 0.0629, 0.1859, 0.8567], ["B", 0.4039, 0.6264, 0.7835], ["O", 0.9655, 0.2522, 0.5749], ["Al", 0.1886, 0.1339, 0.9331], ["O", 0.0135, 0.2785, 0.9557], ["O", 0.8507, 0.899, 0.9871], ["O", 0.3188, 0.1611, 0.8379], ["O", 0.6284, 0.1364, 0.4299], ["B", 0.8741, 0.5499, 0.8404], ["O", 0.3878, 0.8683, 0.9795], ["O", 0.0802, 0.2663, 0.6998], ["O", 0.7249, 0.0446, 0.8542], ["O", 0.3143, 0.3683, 0.8171], ["B", 0.7885, 0.3349, 0.785], ["O", 0.439, 0.7019, 0.6505], ["Al", 0.0453, 0.5573, 0.6769], ["O", 0.9541, 0.1649, 0.8412], ["Al", 0.1475, 0.5933, 0.761], ["O", 0.1918, 0.6689, 0.5168], ["B", 0.3063, 0.3944, 0.4674], ["B", 0.9146, 0.3501, 0.9503], ["O", 0.0442, 0.064, 0.6755], ["O", 0.6664, 0.783, 0.7434], ["O", 0.2857, 0.4354, 0.8923], ["O", 0.6926, 0.5148, 0.9491], ["O", 0.5012, 0.2331, 0.8875], ["Al", 0.7397, 0.8, 0.6971], ["O", 0.5635, 0.8709, 0.5299], ["O", 0.5552, 0.9425, 0.463], ["O", 0.5137, 0.2718, 0.9576], ["O", 0.6403, 0.6592, 0.6283], ["O", 0.1622, 0.4565, 0.6799], ["B", 0.6649, 0.818, 0.5458], ["O", 0.3602, 0.0035, 0.7608], ["O", 0.4032, 0.2265, 0.6258], ["O", 0.6522, 0.1087, 0.9891], ["Al", 0.3949, 0.4638, 0.8553], ["O", 0.6104, 0.3039, 0.7146], ["O", 0.3808, 0.9424, 0.5033], ["B", 0.3048, 0.9642, 0.5942], ["O", 0.9791, 0.4703, 0.4643], ["O", 0.8083, 0.2801, 0.4635], ["B", 0.2007, 0.5919, 0.4872], ["Al", 0.8458, 0.4145, 0.4871], ["B", 0.3516, 0.4812, 0.923], ["O", 0.0979, 0.0988, 0.4373], ["O", 0.7854, 0.4904, 0.8609], ["O", 0.9654, 0.4894, 0.8221], ["O", 0.8651, 0.1197, 0.6197], ["O", 0.2191, 0.1859, 0.6562], ["O", 0.2685, 0.0841, 0.5945], ["B", 0.7016, 0.6572, 0.5926], ["O", 0.2967, 0.7755, 0.8996], ["B", 0.316, 0.9308, 0.7322], ["O", 0.1547, 0.6369, 0.9221], ["Al", 0.3533, 0.8972, 0.9249], ["Al", 0.928, 0.3107, 0.7136], ["O", 0.6501, 0.8646, 0.8248], ["O", 0.8283, 0.1972, 0.7091], ["B", 0.7893, 0.4023, 0.8898], ["O", 0.4765, 0.2319, 0.7654], ["B", 0.1815, 0.356, 0.7006], ["O", 0.8269, 0.0265, 0.7729], ["Al", 0.5255, 0.9734, 0.68], ["O", 0.3883, 0.9306, 0.623], ["O", 0.5508, 0.7039, 0.9663], ["O", 0.0934, 0.4495, 0.7674], ["B", 0.5977, 0.7202, 0.768], ["B", 0.5896, 0.3177, 0.8741], ["O", 0.7305, 0.5149, 0.4767], ["O", 0.8178, 0.6152, 0.5919], ["Al", 0.0568, 0.7788, 0.6182], ["O", 0.2313, 0.9831, 0.9464], ["O", 0.9064, 0.9106, 0.4397], ["O", 0.6484, 0.6466, 0.7988], ["O", 0.2564, 0.484, 0.4904], ["O", 0.5489, 0.3964, 0.8451], ["O", 0.9482, 0.445, 0.6028], ["O", 0.9345, 0.8789, 0.6262], ["B", 0.0916, 0.6594, 0.9556], ["O", 0.9609, 0.045, 0.5604], ["O", 0.9391, 0.8643, 0.7438], ["B", 0.4424, 0.2338, 0.927], ["O", 0.8085, 0.6554, 0.6913], ["O", 0.5017, 0.4352, 0.7602], ["O", 0.7017, 0.4677, 0.6802], ["O", 0.4611, 0.5267, 0.9075], ["O", 0.5692, 0.6134, 0.4452], ["O", 0.9984, 0.6283, 0.6313], ["O", 0.3329, 0.8259, 0.4465], ["O", 0.9364, 0.9012, 0.8152], ["O", 0.746, 0.2333, 0.7998], ["O", 0.8682, 0.408, 0.538], ["Al", 0.0788, 0.8008, 0.7395], ["Al", 0.4943, 0.075, 0.7676], ["B", 0.9282, 0.1379, 0.5844], ["O", 0.8897, 0.3892, 0.9124], ["B", 0.9026, 0.9263, 0.7768], ["B", 0.2549, 0.2607, 0.8312], ["O", 0.732, 0.4395, 0.7822], ["O", 0.3305, 0.4692, 0.9632], ["O", 0.1021, 0.1364, 0.8915], ["O", 0.1445, 0.1371, 0.9877], ["Al", 0.7055, 0.7299, 0.8422], ["O", 0.742, 0.7274, 0.4652], ["B", 0.9935, 0.4255, 0.7881], ["O", 0.3043, 0.5696, 0.7653], ["O", 0.093, 0.7166, 0.7881], ["O", 0.1756, 0.8957, 0.4901], ["B", 0.1842, 0.7317, 0.8954]]}, "structure_after_r2scan": {"lattice_angstrom": [[11.106, 0.0, 0.0], [0.0, 11.106, 0.0], [0.0, 0.0, 33.111]], "sites_fractional": [["Si", 0.0008, 0.0027, 0.4143], ["Ge", 0.2093, 0.2096, 0.4189], ["Si", 0.0348, 0.522, 0.4228], ["Ge", 0.2393, 0.7457, 0.4117], ["Si", 0.5464, 0.0193, 0.4188], ["Ge", 0.7415, 0.2436, 0.4168], ["Si", 0.4989, 0.5049, 0.4188], ["Ge", 0.7963, 0.7986, 0.4192], ["Si", 0.1201, 0.3721, 0.3789], ["Ge", 0.38, 0.1156, 0.383], ["Si", 0.116, 0.8766, 0.3732], ["Ge", 0.3792, 0.6222, 0.375], ["Si", 0.6235, 0.3826, 0.3783], ["Ge", 0.8787, 0.1301, 0.3749], ["Si", 0.6368, 0.8802, 0.376], ["Ge", 0.8949, 0.6347, 0.3809], ["Si", 0.0021, 0.2538, 0.3345], ["Ge", 0.2527, 0.0013, 0.3358], ["Si", 0.0029, 0.7491, 0.333], ["Ge", 0.2457, 0.4963, 0.3352], ["Si", 0.5003, 0.2505, 0.3378], ["Ge", 0.7518, 0.0046, 0.3331], ["Si", 0.5073, 0.7526, 0.3359], ["Ge", 0.7534, 0.5067, 0.3378], ["Si", 0.1223, 0.125, 0.2935], ["Ge", 0.3778, 0.375, 0.2935], ["Si", 0.1223, 0.625, 0.2935], ["Ge", 0.3778, 0.875, 0.2935], ["Si", 0.6223, 0.125, 0.2935], ["Ge", 0.8778, 0.375, 0.2935], ["Si", 0.6223, 0.625, 0.2935], ["Ge", 0.8778, 0.875, 0.2935], ["Si", 0.0027, 0.0, 0.2516], ["Ge", 0.2472, 0.25, 0.2516], ["Si", 0.0027, 0.5, 0.2516], ["Ge", 0.2472, 0.75, 0.2516], ["Si", 0.5027, 0.0, 0.2516], ["Ge", 0.7472, 0.25, 0.2516], ["Si", 0.5027, 0.5, 0.2516], ["Ge", 0.7472, 0.75, 0.2516], ["Si", 0.1223, 0.375, 0.2096], ["Ge", 0.3778, 0.125, 0.2096], ["Si", 0.1223, 0.875, 0.2096], ["Ge", 0.3778, 0.625, 0.2096], ["Si", 0.6223, 0.375, 0.2096], ["Ge", 0.8778, 0.125, 0.2096], ["Si", 0.6223, 0.875, 0.2096], ["Ge", 0.8778, 0.625, 0.2096], ["Si", 0.0027, 0.25, 0.1677], ["Ge", 0.2472, 0.0, 0.1677], ["Si", 0.0027, 0.75, 0.1677], ["Ge", 0.2472, 0.5, 0.1677], ["Si", 0.5027, 0.25, 0.1677], ["Ge", 0.7472, 0.0, 0.1677], ["Si", 0.5027, 0.75, 0.1677], ["Ge", 0.7472, 0.5, 0.1677], ["Si", 0.1223, 0.125, 0.1258], ["Ge", 0.3778, 0.375, 0.1258], ["Si", 0.1223, 0.625, 0.1258], ["Ge", 0.3778, 0.875, 0.1258], ["Si", 0.6223, 0.125, 0.1258], ["Ge", 0.8778, 0.375, 0.1258], ["Si", 0.6223, 0.625, 0.1258], ["Ge", 0.8778, 0.875, 0.1258], ["Si", 0.0034, 0.0025, 0.0852], ["Ge", 0.2542, 0.2439, 0.0836], ["Si", 0.9965, 0.5054, 0.082], ["Ge", 0.2413, 0.7517, 0.0839], ["Si", 0.4996, 0.9998, 0.085], ["Ge", 0.7482, 0.2534, 0.0842], ["Si", 0.5004, 0.4998, 0.0829], ["Ge", 0.7435, 0.7457, 0.0838], ["Si", 0.1245, 0.372, 0.0455], ["Ge", 0.3852, 0.1182, 0.0387], ["Si", 0.1057, 0.8701, 0.0415], ["Ge", 0.3766, 0.632, 0.0428], ["Si", 0.617, 0.3673, 0.0409], ["Ge", 0.8864, 0.133, 0.044], ["Si", 0.6095, 0.8677, 0.0447], ["Ge", 0.8658, 0.6288, 0.0366], ["Si", 0.0351, 0.2315, 0.0035], ["Ge", 0.2421, 0.9885, 0.0018], ["Si", 0.9461, 0.7956, 0.9985], ["Ge", 0.2385, 0.5073, 0.0056], ["Si", 0.5464, 0.2061, 0.9996], ["Ge", 0.7472, 0.9982, 0.0133], ["Si", 0.4778, 0.7668, 0.9984], ["Ge", 0.7407, 0.4835, 0.9959], ["O", 0.7707, 0.9318, 0.6878], ["Al", 0.5744, 0.4722, 0.8005], ["B", 0.0868, 0.1361, 0.6758], ["O", 0.5158, 0.0265, 0.8181], ["O", 0.8472, 0.6542, 0.8354], ["O", 0.0047, 0.7475, 0.9561], ["Al", 0.7249, 0.0458, 0.723], ["O", 0.8879, 0.4443, 0.6941], ["O", 0.7639, 0.8751, 0.5493], ["O", 0.2489, 0.3141, 0.7247], ["O", 0.6283, 0.6669, 0.8831], ["O", 0.5411, 0.0806, 0.6532], ["O", 0.5713, 0.2927, 0.6437], ["Al", 0.9023, 0.8955, 0.57], ["Al", 0.9866, 0.7462, 0.8282], ["B", 0.5297, 0.6978, 0.6453], ["Al", 0.8824, 0.9927, 0.654], ["B", 0.5115, 0.2956, 0.7448], ["O", 0.1588, 0.7632, 0.6477], ["B", 0.7761, 0.5118, 0.6886], ["Al", 0.319, 0.3759, 0.7657], ["O", 0.4479, 0.6858, 0.7614], ["O", 0.4163, 0.4098, 0.4445], ["B", 0.6192, 0.9574, 0.8318], ["O", 0.6248, 0.717, 0.5614], ["O", 0.1462, 0.6189, 0.4424], ["Al", 0.1586, 0.8045, 0.5359], ["B", 0.8831, 0.5517, 0.6066], ["O", 0.419, 0.5567, 0.8179], ["B", 0.4986, 0.1886, 0.6424], ["O", 0.8578, 0.3747, 0.9841], ["O", 0.583, 0.8042, 0.6632], ["O", 0.178, 0.8586, 0.7336], ["O", 0.6799, 0.3027, 0.8922], ["Al", 0.427, 0.0811, 0.8599], ["O", 0.2625, 0.8526, 0.5721], ["B", 0.4937, 0.9282, 0.497], ["O", 0.0631, 0.6315, 0.7144], ["O", 0.3083, 0.2018, 0.9279], ["O", 0.3607, 0.8771, 0.6985], ["O", 0.1159, 0.247, 0.8351], ["B", 0.6143, 0.3391, 0.6783], ["O", 0.1095, 0.5943, 0.9901], ["B", 0.6804, 0.6179, 0.4601], ["O", 0.0253, 0.7895, 0.5651], ["Al", 0.5772, 0.5961, 0.9247], ["B", 0.883, 0.3612, 0.5695], ["Al", 0.8086, 0.0838, 0.8202], ["O", 0.8933, 0.3199, 0.7693], ["O", 0.2521, 0.2842, 0.4646], ["O", 0.44, 0.9867, 0.8994], ["O", 0.0777, 0.7367, 0.8684], ["B", 0.283, 0.8975, 0.4806], ["B", 0.2803, 0.1377, 0.6276], ["O", 0.5691, 0.0084, 0.7274], ["Al", 0.3086, 0.7852, 0.6549], ["B", 0.0443, 0.1626, 0.8565], ["B", 0.381, 0.6043, 0.782], ["O", 0.9105, 0.2439, 0.5712], ["Al", 0.1696, 0.1299, 0.934], ["O", 0.0133, 0.2729, 0.9556], ["O", 0.8471, 0.8964, 0.9852], ["O", 0.3008, 0.1404, 0.8382], ["O", 0.6258, 0.1365, 0.4284], ["B", 0.8553, 0.5297, 0.8395], ["O", 0.3796, 0.8566, 0.9767], ["O", 0.0547, 0.2428, 0.7002], ["O", 0.7044, 0.0178, 0.8519], ["O", 0.2962, 0.3474, 0.8176], ["B", 0.7677, 0.3115, 0.7854], ["O", 0.4146, 0.6703, 0.6515], ["Al", 0.0199, 0.5326, 0.6754], ["O", 0.9403, 0.1342, 0.8385], ["Al", 0.1253, 0.5706, 0.7596], ["O", 0.1812, 0.6623, 0.5145], ["B", 0.3091, 0.3925, 0.4647], ["B", 0.9108, 0.34, 0.9493], ["O", 0.0183, 0.0398, 0.6767], ["O", 0.6414, 0.7619, 0.7411], ["O", 0.2632, 0.4357, 0.8914], ["O", 0.6854, 0.5018, 0.9467], ["O", 0.4823, 0.2231, 0.8864], ["Al", 0.716, 0.7786, 0.6955], ["O", 0.5578, 0.8882, 0.5287], ["O", 0.5459, 0.943, 0.4602], ["O", 0.4981, 0.2588, 0.9567], ["O", 0.6105, 0.6269, 0.6249], ["O", 0.1347, 0.4292, 0.6767], ["B", 0.6543, 0.828, 0.545], ["O", 0.3317, 0.9823, 0.7602], ["O", 0.3807, 0.2072, 0.6313], ["O", 0.6486, 0.1069, 0.9875], ["Al", 0.3772, 0.4484, 0.8553], ["O", 0.5848, 0.2793, 0.7137], ["O", 0.3734, 0.9551, 0.5014], ["B", 0.3053, 0.9386, 0.5963], ["O", 0.9773, 0.4696, 0.4626], ["O", 0.8075, 0.279, 0.4622], ["B", 0.1962, 0.589, 0.4842], ["Al", 0.8425, 0.4161, 0.4844], ["B", 0.3339, 0.4736, 0.9225], ["O", 0.1, 0.0958, 0.4347], ["O", 0.7704, 0.4717, 0.8614], ["O", 0.9452, 0.4687, 0.8206], ["O", 0.8419, 0.1072, 0.6217], ["O", 0.1919, 0.1603, 0.6564], ["O", 0.2629, 0.0555, 0.5978], ["B", 0.6779, 0.6541, 0.5915], ["O", 0.2748, 0.8026, 0.8888], ["B", 0.289, 0.9068, 0.7322], ["O", 0.1748, 0.6561, 0.9259], ["Al", 0.3423, 0.8951, 0.9242], ["Al", 0.902, 0.2876, 0.7136], ["O", 0.6264, 0.8421, 0.8208], ["O", 0.8013, 0.1752, 0.709], ["B", 0.7742, 0.3835, 0.8904], ["O", 0.4489, 0.2094, 0.764], ["B", 0.156, 0.3333, 0.6998], ["O", 0.8015, 0.0017, 0.7707], ["Al", 0.4939, 0.9442, 0.6733], ["O", 0.3847, 0.9039, 0.6274], ["O", 0.542, 0.693, 0.9638], ["O", 0.0722, 0.4265, 0.7659], ["B", 0.5736, 0.6993, 0.7659], ["B", 0.5729, 0.3045, 0.8738], ["O", 0.7284, 0.5142, 0.4708], ["O", 0.7973, 0.6217, 0.5902], ["Al", 0.0338, 0.7603, 0.6182], ["O", 0.223, 0.9815, 0.9468], ["O", 0.9048, 0.9113, 0.4374], ["O", 0.6271, 0.6249, 0.796], ["O", 0.2603, 0.4864, 0.4856], ["O", 0.533, 0.3825, 0.8444], ["O", 0.894, 0.4309, 0.6055], ["O", 0.9125, 0.8617, 0.6251], ["B", 0.0964, 0.6639, 0.9566], ["O", 0.9543, 0.0396, 0.5646], ["O", 0.9099, 0.8359, 0.7413], ["B", 0.4241, 0.2236, 0.9267], ["O", 0.7841, 0.633, 0.689], ["O", 0.4786, 0.4122, 0.7592], ["O", 0.6771, 0.4449, 0.6811], ["O", 0.4467, 0.5111, 0.9065], ["O", 0.5652, 0.6159, 0.4425], ["O", 0.9756, 0.609, 0.63], ["O", 0.3209, 0.8268, 0.4481], ["O", 0.9155, 0.8783, 0.8123], ["O", 0.7293, 0.21, 0.8011], ["O", 0.8551, 0.4198, 0.536], ["Al", 0.0523, 0.7763, 0.738], ["Al", 0.4678, 0.0511, 0.766], ["B", 0.9012, 0.1295, 0.586], ["O", 0.8776, 0.3645, 0.9108], ["B", 0.8765, 0.9011, 0.7742], ["B", 0.2366, 0.2398, 0.8317], ["O", 0.7088, 0.4145, 0.7814], ["O", 0.3179, 0.4584, 0.9625], ["O", 0.0805, 0.1202, 0.8925], ["O", 0.1371, 0.1318, 0.9891], ["Al", 0.685, 0.7096, 0.8392], ["O", 0.7381, 0.7285, 0.4634], ["B", 0.9728, 0.4031, 0.7872], ["O", 0.2815, 0.5461, 0.7644], ["O", 0.0689, 0.6936, 0.786], ["O", 0.1687, 0.8971, 0.4937], ["B", 0.1746, 0.7358, 0.8928]]}, "definitions": "The barrier for holes is the channel's valence edge less the insulator's, and that for electrons is the insulator's conduction edge less the channel's. By our own rule, the glass's valence edge passes over one filled level for every 20 anions, which in oxides usually puts it 0.2 to 0.7 eV under the highest, and with nitrogen can put it further. Its conduction edge passes over up to as many empty levels that are spread over fewer than ten atoms.", "run_times": ["r²SCAN and HSE06 on the channel's crystal in our DFT code (8 atoms): 40 s on 16 vCPUs (AMD EPYC).", "melt, quench and vibrations of the glass with PET-MAD, 6 runs (125 atoms): 2,730 to 4,845 s each on 4 vCPUs (AMD EPYC).", "r²SCAN relaxation of the glass in our DFT code, 6 runs (125 atoms): 120 to 436 s each on 16 vCPUs (AMD EPYC, Intel Xeon).", "levels of the glass in our DFT code, once with HSE06 and twice with dielectric-dependent PBE0, 6 runs (125 atoms): 251 to 324 s each on 16 vCPUs (AMD EPYC, Intel Xeon).", "melt and quench of the insulator on the channel with PET-MAD, 10 runs (254 atoms): 1,006 to 1,495 s each on 16 vCPUs (AMD EPYC).", "r²SCAN relaxation of the stack in our DFT code, 10 runs (254 atoms): 217 to 470 s each on 16 vCPUs (AMD EPYC, Intel Xeon)."]}